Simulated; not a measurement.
{"formula": "K4Na2Fe(HF2)3F6", "space_group": "P2", "property": "magnetic ground state among collinear orders", "method": {"name": "r²SCAN+U (U = 2.5 eV on Fe)", "program": "dft", "known_error": "On oxides and halides with a U in our tests, it told rightly whether a magnet has a net moment or is an antiferromagnet in 158 of 184, missed measured ordered moments by 0.3 μB on average, and gave an order to 10 of 11 that really have none. Its competing phases and elements may have used any of our builds. Put on one zero, their energies agreed within 0.13 meV per atom in nine of ten, but about one magnetic run in fifty ended in another state."}, "notes": ["The moments are spins alone, and a site's is that within a sphere whose radius is about 0.4 of its atom's shortest bond.", "A label such as F1 counts that element's sites, in the structure's order.", "In our tests on five chlorides and bromides, the gap in r²SCAN with a U was up to 1.5 eV too narrow. We have tested no fluoride, whose gap may be several eV too narrow."], "caution": "Some of these results are doubtful; see the notes after them.", "structure": {"cell": {"a": 5.8, "b": 5.936, "c": 8.403, "beta": 94.08}, "sites": [["K", "2e", 0.0661, 0, 0.7619], ["K", "2e", 0.4795, 0.4865, 0.2656], ["Na", "1a", 0, 0.5109, 0], ["Na", "1d", 0.5, 0.9872, 0.5], ["Fe", "1b", 0, 0.4903, 0.5], ["H", "1c", 0.5, 0.2629, 0], ["H", "2e", 0.3618, 0.893, 0.1283], ["F", "2e", -0.0005, 0.4892, 0.7315], ["F", "2e", 0.237, 0.719, 0.5135], ["F", "2e", 0.2372, 0.2587, 0.5119], ["F", "2e", 0.2511, 0.7947, 0.0381], ["F", "2e", 0.3038, 0.2797, 0.9844], ["F", "2e", 0.4614, 0.9775, 0.2361]], "relaxed_in": "r²SCAN+U (U = 2.5 eV on Fe)", "starting_structure": "a calculated one from the Materials Project"}, "values": {"magnetic_order": "ferromagnetic", "kind_of_order_is_decided_in_this_method": false, "net_moment_μB_per_formula_unit": 5.0, "magnetisation_T": 0.2, "site_moments_μB": {"Fe": 4.08, "F1": 0.09, "F2": 0.09, "F3": 0.09}, "list_of_orders": [{"order": "spins opposed in all of the Fe–Fe pairs at 5.80 Å, all at 5.94 Å and all at 8.40 Å", "energy_meV_per_magnetic_atom": -0.4}, {"order": "spins opposed in all of the Fe–Fe pairs at 5.80 Å, all at 5.94 Å and none at 8.40 Å", "energy_meV_per_magnetic_atom": -0.4}, {"order": "spins opposed in all of the Fe–Fe pairs at 5.80 Å, none at 5.94 Å and all at 8.40 Å", "energy_meV_per_magnetic_atom": -0.3}, {"order": "spins opposed in all of the Fe–Fe pairs at 5.80 Å, none at 5.94 Å and none at 8.40 Å", "energy_meV_per_magnetic_atom": -0.3}, {"order": "parallel spins", "energy_meV_per_magnetic_atom": 0}]}, "ground_state": {"method": "r²SCAN+U", "program": "dft", "energy_above_hull_meV_per_atom": 21}, "notes_on_the_results": {"notes": ["By their coarse meshes of k-points, the list's energies can be several meV off.", "The lowest orders that were compared lie within 1 meV per magnetic atom of each other, so in this method the crystal would order only below about 10 K, if at all, unless other pairs of spins couple more strongly.", "The magnetic order is undecided, since the lowest states are too close to rank with confidence. One of them has opposed spins and no net moment, and the values are for another.", "No state is clearly lower than this one, of those found from nine collinear starts. The list's distances and energies, per Fe, are from rougher runs with fewer k-points, on the structure relaxed from parallel spins. With the full k-points, and relaxed only where that promised a gain, the best other state lies 0.4 meV per Fe lower. That is so slight that parallel spins are shown by convention. The gap depends on the order: in r²SCAN+U and on the same k-points, another state, with opposed spins and no net moment, has a gap that is 0.11 eV wider. The list leaves out further states, from −0.2 up."]}}